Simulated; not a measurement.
{"formula": "BaSn2O3", "space_group": "C2/c", "property": "electric field gradients and quadrupole couplings", "method": {"name": "r²SCAN", "program": "dft", "known_error": "In our tests on 74 crystals, 83 quadrupole couplings of various elements lay typically 10% from the measured ones, and within 25% four times in five, though small ones can be far off."}, "notes": ["The gradients are for atoms at rest. Vzz is the tensor's principal value of largest size. A coupling is the size of eQVzz/h, for the isotope's tabulated quadrupole moment Q (Stone, IAEA, INDC(NDS)-0833, 2021). A site's number counts its element's sites in the structure's order.", "Spin–orbit coupling is left out, which can move the gradients at and beside Sn. In our tests it moved some heavy elements' by next to nothing, and Bi's in Bi₂Se₃ by over half.", "The remaining notes are on the crystal's structure and ground state.", "The gap in r²SCAN is typically 20 to 30% too narrow, by our tests."], "values": {"sites": {"Ba": {"Vzz_1e21_V_per_m2": -14.7, "asymmetry": 0.72, "isotope": "137Ba", "quadrupole_coupling_size_MHz": 84.1, "highest_NQR_line_MHz": 45.5}, "Sn": {"Vzz_1e21_V_per_m2": -25.5, "asymmetry": 0.43}, "O1": {"Vzz_1e21_V_per_m2": 8.16, "asymmetry": 0.24, "Vzz_axis": "along c", "isotope": "17O", "quadrupole_coupling_size_MHz": 5.05, "highest_NQR_line_MHz": 1.5}, "O2": {"Vzz_1e21_V_per_m2": 5.59, "asymmetry": 0.62, "Vzz_axis": "at 42° to its shortest bond (to Sn)", "isotope": "17O", "quadrupole_coupling_size_MHz": 3.46, "highest_NQR_line_MHz": 0.975}}}, "structure": {"cell": {"a": 5.691, "b": 10.82, "c": 8.151, "beta": 90.76}, "sites": [["Ba", "4e", 0, 0.0126, 0.25], ["Sn", "8f", 0.0064, 0.3239, 0.5066], ["O", "4e", 0, 0.6282, 0.25], ["O", "8f", 0.1342, 0.1419, 0.5191]], "relaxed_in": "r²SCAN", "starting_structure": "a calculated one from the Open Quantum Materials Database"}, "ground_state": {"method": "r²SCAN", "program": "dft", "energy_above_hull_meV_per_atom": 83, "magnetic_order": "none"}, "notes_on_the_results": {"notes": ["By Löwdin's projections, O1's p orbital along the axis of Vzz holds 1.51 electrons, and the two across it 1.77 each on average; O2's p orbital along the axis of Vzz holds 1.57 electrons, and the two across it 1.73 each on average. These counts move charge from anions to cations, so they compare only between sites with like neighbours, and to about 0.03 electron. They can explain a change of tens of percent in a gradient, but no smaller one."]}, "run_times": {"this_property": ["r²SCAN single point with electric field gradients (12 atoms, 180 k-points): 28 s on 4 vCPUs (AMD EPYC).", "r²SCAN single point (12 atoms, 180 k-points): 36 s on 4 vCPUs (Intel Xeon).", "Together these used 4.3 vCPU-minutes."]}}